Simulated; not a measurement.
{"formula": "MgZr2Co2", "space_group": "Immm", "property": "magnetocrystalline anisotropy and orbital moments", "method": {"name": "r²SCAN with spin–orbit coupling, in the projected form, by second variation, summed by tetrahedra", "program": "dft", "known_error": "On 20 ferromagnetic metals in our tests, given their measured structures and orders, it had the measured easy direction for 16 and the anisotropy constant within a factor of two for 10, but another order can reverse its sign. r²SCAN has no unique form for spins that can tilt. On 60 random magnets with small cells, in the DFT code but with smearing, older PAW data and coarser k-meshes, the spin–orbit part in its multicollinear form, which we trust less, differed from the projected form's by a median of 21%, and had the other sign for 6. In the projected form, second variation came within 10% of self-consistent runs for 56 of the 58 of those that had both."}, "notes": ["The anisotropy is for 0 K, and includes the dipolar energy. We haven't tested the orbital moments against measurements.", "The remaining notes are on the crystal's structure and ground state.", "r²SCAN puts the magnetic metals Cr, Fe and Co too low in energy beside many of their compounds, so one that has been made can seem unstable, most of all where that element is among its competing phases.", "r²SCAN can give a metal moments that are too large, or that the real one lacks, and can choose the wrong order."], "structure": {"cell": {"a": 4.337, "b": 5.301, "c": 7.369}, "sites": [["Mg", "2a", 0, 0, 0], ["Zr", "4j", 0.5, 0, 0.2887], ["Co", "4h", 0, 0.2089, 0.5]], "relaxed_in": "r²SCAN", "starting_structure": "a calculated one from the Alexandria database"}, "values": {"anisotropy_constant_MJ_per_m3": 0.11, "anisotropy_energy_meV_per_magnetic_atom": 0.029, "easy_axis": "c", "hard_axis": "a", "direction_is_clear_of_the_k_point_error": true, "orbital_moments_μB": {"spins along c": {"Zr": -0.004, "Co": 0.052}, "spins along b": {"Zr": -0.003, "Co": 0.047}}}, "ground_state": {"method": "r²SCAN", "program": "dft", "energy_above_hull_meV_per_atom": 144, "magnetic_order": "antiferromagnetic"}, "notes_on_the_results": {"notes": ["In the calculated order, spins are parallel out to 3.09 Å, and opposed in all of the Co–Co pairs at 4.30 Å and in none at 4.34 Å. The real crystal's pattern can be another.", "Spin–orbit coupling is added to the collinear state by second variation. In r²SCAN the spin moments within atomic spheres are Zr ±0.07, Co ±0.98 μB.", "The easiest direction is c. Spins along b cost 0.0292 meV per magnetic atom more, and along a, the hardest, 0.0680. The barrier between the first two is K = 0.110 MJ/m³, to within about 0.013 from the k-points and how they are summed.", "In meV per magnetic atom, the energy along b less that along c is made of +0.0396 from spin–orbit coupling in second variation with smearing, +0.0008 from removing the smearing and −0.0112 from the dipolar fields between the atoms (without a sample's shape). Half the change in each element's spin–orbit energy is Mg −0.0006, Zr +0.0010, Co +0.0369. That splits what two elements cause together equally between them, and would add up to the first part if second order were exact.", "Orbital moments are means over a site's atoms, projected on orthogonalised (Löwdin) atomic orbitals, in second variation, and positive where parallel to the atom's spin.", "The dipolar part is summed over the spin density of the run without spin–orbit coupling. It leaves out each atom's field on itself, taking an atom to be all the points that lie nearest to it. With touching spheres as the atoms, it would be −0.012 meV per magnetic atom, in place of −0.011.", "In its projected form, r²SCAN sees the spin density only along the direction that is being tested, so a tilt of the spins away from that direction has no exchange field.", "The finest k-mesh has 2,520 points. The directions' energies are summed on it by tetrahedra, which have no smearing but converge more slowly with the k-mesh. The density, the spin and orbital moments and the elements' shares have a Gaussian smearing of 0.1 eV. The PAW data and the cutoff, of 561 eV, are the defaults of the DFT code."]}, "run_times": {"this_property": ["r²SCAN single point (10 atoms, 315 k-points, spin-polarised): 25 s on 4 vCPUs (Intel Xeon).", "NumPy and SciPy, dipolar sum over the spin density: 5 s on 4 vCPUs (Intel Xeon).", "r²SCAN single point with force-theorem magnetic anisotropy, continued from the converged state (10 atoms, 315 k-points, 2,520-point k-mesh for the non-self-consistent bands, spin-polarised): 6.9 min on 4 vCPUs (Intel Xeon).", "Together these used 30 vCPU-minutes."]}}